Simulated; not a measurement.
{"formula": "K(NH3)2I", "space_group": "C2/c", "property": "effective masses", "method": {"name": "r²SCAN+rVV10 without spin–orbit coupling or phonons, as the bare bands' conductivity masses, averaged over each edge's carriers at 300 K", "program": "The DFT code and BoltzTraP2 26.3.1", "known_error": "We have no test on bands as narrow as its holes', whose masses depend strongly on the functional, and whose real carriers often hop as small polarons, while in our tests the electrons' masses of 12 semiconductors were 8% off HSE06's."}, "notes": ["A carrier's mass is the harmonic mean over directions.", "The distance to the next band is the least at one k-point, among the states within 0.1 eV of the edge.", "Spin–orbit coupling on its heavy atoms can change the masses markedly.", "The remaining notes are on the crystal's structure and ground state.", "The gap in r²SCAN+rVV10 is typically 20 to 30% too narrow, by our tests.", "With spin–orbit coupling a gap in r²SCAN+rVV10 is usually too narrow, so it needn't be nearer the real one than the gap without."], "values": {"electron_mass_mₑ": 0.4, "electron_masses_by_direction_mₑ": {"at 2° from c": 0.36, "along b": 0.41, "at 2° from the normal to the bc plane": 0.45}, "electron_mass_within_layers_mₑ": 0.4, "electron_density_of_states_mass_mₑ": 0.39, "effective_density_of_conduction_states_at_300_K_per_cm3": 6.2e+18, "conduction_bottom_at": "Γ", "distance_to_the_next_conduction_band_eV": 1.77, "hole_mass_mₑ": 3.9, "hole_masses_by_direction_mₑ": {"along b": 1.8, "at 14° from the normal to the ab plane": 8.8, "at 14° from a": 13}, "hole_mass_within_layers_mₑ": 10, "hole_density_of_states_mass_mₑ": 6.4, "effective_density_of_valence_states_at_300_K_per_cm3": 4.1e+20, "valence_top_at": "Γ", "distance_to_the_next_valence_band_eV": 0.03}, "structure": {"cell": {"a": 6.578, "b": 14.407, "c": 6.897, "beta": 120.76}, "sites": [["K", "4e", 0, 0.0028, 0.25], ["N", "8f", 0.1832, 0.1445, 0.6005], ["H", "8f", 0.0719, 0.1986, 0.5737], ["H", "8f", 0.2306, 0.34, 0.4831], ["H", "8f", 0.1923, 0.3531, 0.232], ["I", "4e", 0, 0.6146, 0.25]], "relaxed_in": "r²SCAN+rVV10", "starting_structure": "a calculated one from the Alexandria database"}, "ground_state": {"method": "r²SCAN+rVV10", "program": "dft", "energy_above_hull_meV_per_atom": 6, "magnetic_order": "none"}, "run_times": {"this_property": ["r²SCAN+rVV10 single point with band energies, 5 runs (20 atoms, 40 k-points): from 6 s (bands at 77 k-points) to 32 s (bands at 320 k-points) on 16 vCPUs, summing to 99 s.", "BoltzTraP2, band interpolation and Boltzmann transport (20 atoms, 6 bands, 508 irreducible k-points): 6 s on 4 vCPUs (AMD EPYC).", "Together these used 27 vCPU-minutes."]}}